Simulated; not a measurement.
{"formula": "SrMg2As2", "space_group": "P-3m1", "property": "point defect", "of": {"defect": "La on Sr's site"}, "method": {"name": "HSE06 supercell at one k-point, with the atoms held where r²SCAN+rVV10 left them after a search in PBEsol, and corrected for its size", "program": "VASP 6.6.1, with our DFT code for the band gap and the permittivities, and pydefect 0.10.1 for the correction"}, "notes": ["Charges from +1 to −1 were calculated, in a supercell of 50 atoms whose images lie 10.6 Å apart. There, at one mean-value k-point, away from Γ, VASP relaxed ten defect structures with PBEsol, and then, with r²SCAN+rVV10, the best at each charge that the defect held. A relaxation stops, often at its first step in the second functional, once it is predicted to gain under 4 meV more in the first or 8 meV in the second, and that gain is counted. One that runs out of steps may have up to 50 meV left. The size correction (after Kumagai and Oba) uses a static permittivity of 12.4 to 14.2 by axis.", "Only the nearest neighbours are listed, so longer bonds may be left out.", "The remaining notes are on the crystal's structure and ground state.", "The gap in r²SCAN+rVV10 is typically 20 to 30% too narrow, by our tests."], "caution": "Some of these results are doubtful; see the notes after them.", "values": {"host_band_gap_eV": 1.95, "stable_charges": [1, 0], "further_charges_may_be_stable": true, "transition_levels": [{"charges": "+1/0", "above_valence_band_eV": null, "below_conduction_band_eV": null}]}, "structure": {"cell": {"a": 4.401, "c": 7.385}, "sites": [["Sr", "1a", 0, 0, 0], ["Mg", "2d", "1/3", "2/3", 0.3715], ["As", "2d", "1/3", "2/3", 0.738]], "relaxed_in": "r²SCAN+rVV10", "starting_structure": "a calculated one from the Materials Project"}, "ground_state": {"method": "r²SCAN+rVV10", "program": "our DFT code", "energy_above_hull_meV_per_atom": 0, "magnetic_order": "none"}, "notes_on_the_results": {"notes": ["VASP then ran HSE06 on two of the defect's structures and on the perfect cell, with the atoms held. Those are the states that were stable in r²SCAN or might become so, with any other spin that lay lowest in PBEsol but that neither of the two could hold, and the hybrid hasn't tested any other charge. The valence-band top is the perfect cell's highest level, moved by r²SCAN's step from its k-point to the true top, and the gap of 2.0 eV is HSE06's by our DFT code.", "A carrier is widely spread in the hybrid. In so small a cell its exchange with itself and the size correction then make its level too deep, so that isn't settled.", "As the Fermi level rises through the gap, the defect's charge goes from +1 to 0. (+1/0) isn't settled, and came out 1.70 eV above the valence-band top and 0.25 eV below the conduction-band bottom. No negative state was found to be stable in the gap.", "Counting from the valence-band top, the study from r²SCAN+rVV10's energies, in the same gap, has (+1/0) shallow, about 0.03 eV from the conduction-band bottom by a hydrogen-like model.", "At a charge of +1, it has 6 As at 3.13 Å and 6 Mg at 3.75 Å, where Sr had 6 As at 3.19 Å and 6 Mg at 3.74 Å. At a charge of 0, with one unpaired electron and 31% of the atoms' spin on one La, it has 6 As at 3.14 Å and 6 Mg at 3.75 Å, where Sr had 6 As at 3.19 Å and 6 Mg at 3.74 Å.", "At a charge of 0 a carrier has a wide orbital, which in so small a cell gains up to 0.11 eV too much by exchange with itself, so it may be bound that much less.", "Where La has a partly filled d or f shell, its levels are less sure, since its structures and spins come from semilocal functionals, and a hybrid too can misplace such a shell. At a charge of −1 the extra electrons spread widely from each of the search's usual starting structures that settled in PBEsol, whose conduction band lies too low. So four distorted starting structures were relaxed again at a k-point where that band lies 0.41 eV higher. None gave a settled structure with those electrons localised in the gap. A DX centre isn't ruled out."], "on_the_method": {"known_error": "Twenty donors' levels were 0.13 eV from measured ones on average, but the eight deeper than 0.1 eV were 0.3 off and the worst 1.2."}}, "run_times": {"this_property": ["Our DFT code, r²SCAN single point, 2 runs (5 atoms): 6 s (75 k-points) and 7 s (375 k-points) on 4 vCPUs (AMD EPYC).", "Our DFT code, r²SCAN single point with band energies, 2 runs (5 atoms, 75 k-points): 7 s (bands at 25 k-points) and 9 s (bands at 69 k-points) on 4 vCPUs (AMD EPYC).", "Our DFT code, HSE06 single point with band energies (5 atoms, 75 k-points, bands at 4 k-points): 20 s on 16 vCPUs (AMD EPYC).", "Our DFT code, r²SCAN single point with band energies (5 atoms, 196 k-points, bands at 4 k-points): 6 s on 4 vCPUs (AMD EPYC).", "Our DFT code, r²SCAN DFPT Γ-point phonons, permittivity and Born charges with their ground state (5 atoms, 144 k-points, 320-point k-mesh for the density and further k-points of its own for the field's response): 20 s on 16 vCPUs (AMD EPYC).", "pydefect, finite-size charge corrections, 10 runs: 2 to 3 s each on 4 vCPUs, summing to 23 s.", "Its runs, timed or not, include those on the perfect crystal, and the semilocal search for the defect's structures."]}}